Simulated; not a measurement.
{"step": "CH3CHCH2N(CH3)CH3* → CH3CHCH2* + N(CH3)2*", "face": "Ni₂Al₃(10-11)", "about": "Part of a network of reactions for the thermal atomic layer deposition of Ni2Al3 on itself. The slab was cut from the crystal at rev-vdW-DF2's lattice (a = 4.023, c = 4.895 Å), and is 8.5 Å thick, with its lowest 56% of atoms held and Al outermost. In rev-vdW-DF2 it had the lowest surface energy of 27 endings of 9 low-index faces that aren't polar, each in its smallest cell, at chemical potentials midway between those of the film's equilibria with its two neighbouring solids. In rev-vdW-DF2's tests of this slab with Cl, CO and an adatom, a finer k-mesh than the energies' moved an energy of adsorption by up to 0.01 eV (0.9%), a wider cell (where the site was the same) by 0.01 eV (0.9%), and more held layers by 0.04 eV (2.9%), where the percentages are of those energies' mean size.", "method": "Plane-wave PAW DFT in our DFT code. rev-vdW-DF2 made the structures and vibrations, from starts that learned potentials proposed, and r²SCAN+rVV10, optB88-vdW and RPBE are single points on those structures. optB88-vdW is close kin to rev-vdW-DF2, so their agreement shows little, and RPBE has no dispersion, so it binds large fragments too weakly. A star marks what is adsorbed. Each fragment is alone in its cell on a clean face, where a film that grows is crowded and rough. Energies are electronic, with no zero-point energy unless they say so. The slab is Al60Ni30, with its lowest 50 atoms held, in a cell of 1.21 nm² by 25 Å, with a dipole correction. Its k-mesh is 2×2 shifted for structures and 3×3 for energies, which are extrapolated from a Gaussian smearing of 0.2 eV. Each energy had a search for lower electronic states. rev-vdW-DF2's also tested for a magnet, and the other methods have spin only where it found one. Wavenumbers are with the slab held still, so by the reduced mass the stretch of a bond to one of its atoms is too low, by up to about half where that atom is much the lighter. Reactants and products are each at their lowest found, and apart, from runs that aren't among those timed here. Atoms count as bonded within 1.22 times the sum of their covalent radii plus 0.1 Å, and hollows of different stacking aren't told apart.", "search": "The learned potential PET-MAD began 18 scans and 40 guesses with the bonds half made, and refined the lowest, which it also tried at 24 other places. Another learned potential climbed from 32 copies of the lowest tops. DFT tried 2 of the lowest paths, and a lower one may exist. Moves between sites and conformers are taken to be faster than the step. One calculator jumped between all these structures, which is the likely cause of any warning on its trajectory's energy.", "known_errors": ["Against 15 barriers of small molecules on Ru, Rh, Ir and NiAl, derived from measurements (three are those of functionals that match molecular beams, one of them RPBE), the mean absolute error was 0.41 eV (46% of the mean size) in rev-vdW-DF2, 0.50 (55%) in r²SCAN+rVV10, 0.35 (39%) in optB88-vdW and 0.16 (18%) in RPBE. On average rev-vdW-DF2 put the 7 from the gas 0.56 eV (77%) too low, the 5 splittings on the surface 0.29 eV (31%) too low and the 3 recombinations 0.28 eV (22%) too high. In rev-vdW-DF2, 29 differences between them of over 0.2 eV (0.87 on average) were 58% off, and 86% had the right sign. So rev-vdW-DF2 missed our pass mark (0.2 eV and 25%, with differences under 50% off and 85% right in sign). RPBE met it. Trends between faces are barely tested. No measured case had a halogen, a precursor or a large ligand, or was on Mo or a silicide.", "A random 162 steps were searched again on PET-MAD alone, about three times as hard and from another seed. In rev-vdW-DF2 its top was over 0.1 eV lower (about 14% of a typical barrier) in 24, and that much higher in 11. Only 10 of the lower ones were converged saddles that lead to the products, and those were at most 0.5 eV lower.", "As a test of the program alone, VASP made r²SCAN+rVV10 single points on the same structures for 1099 steps of smaller fragments without spin. Its barriers differed from our DFT code's by a mean 0.004 eV (0.6% of their mean size), and by at most 0.03."], "outcome": "The top is a saddle that was converged on DFT's forces, with a negative curvature along its mode. DFT relaxations from its two sides gave the structures before and after it. Those could stop at 0.05 eV/Å, so either may be a shelf and no true minimum.", "top_above_the_reactants_eV": {"rev-vdW-DF2": 1.19, "r²SCAN+rVV10": 1.29, "optB88-vdW": 1.13, "RPBE": 1.11, "range": "0.18 eV, 15% of their mean size (0.16 eV without RPBE)"}, "reaction_energy_eV": {"rev-vdW-DF2": -0.87, "r²SCAN+rVV10": -0.87, "optB88-vdW": -0.94, "RPBE": -1.11, "range": "0.24 eV, 25% of their mean size (0.07 eV without RPBE)", "signs": "agree"}, "rates": {"about": "By transition-state theory, at kT/h over the highest in free energy of the top and the two sides, with no tunnelling, diffusion or count of equivalent paths. Where two fragments meet, a constant is per site, and is to be multiplied by both coverages. The adsorbate's atoms vibrate harmonically on a rigid slab, with imaginary modes and those under 50 cm⁻¹ raised to that, which understates the entropy of what is loosely bound.", "°C": [200, 300, 400], "forward": {"rev-vdW-DF2_zero_point_change_to_the_top_eV": -0.16, "rev-vdW-DF2_prefactor_over_the_top_at_300_°C_per_s": "2.1e+14", "log10_rate_constant_per_s": {"rev-vdW-DF2": [3.1, 5.2, 6.7], "r²SCAN+rVV10": [2.1, 4.4, 6.0], "optB88-vdW": [3.8, 5.8, 7.2], "RPBE": [4.0, 5.9, 7.3], "range": [1.9, 1.5, 1.3], "range_without_RPBE": [1.7, 1.4, 1.2]}}, "backward": {"rev-vdW-DF2_zero_point_change_to_the_top_eV": -0.01, "rev-vdW-DF2_prefactor_over_the_top_at_300_°C_per_s": "4.4e+13", "log10_rate_constant_per_s": {"rev-vdW-DF2": [-8.2, -4.4, -1.7], "r²SCAN+rVV10": [-9.3, -5.2, -2.4], "optB88-vdW": [-8.3, -4.4, -1.7], "RPBE": [-10.0, -5.8, -2.9], "range": [1.8, 1.4, 1.2], "range_without_RPBE": [1.1, 0.8, 0.7]}}}, "in_rev-vdW-DF2": {"apart": {"CH3CHCH2N(CH3)CH3*": "C to 1 Al; N to 1 Al", "CH3CHCH2*": "C to 1 Al (×2)", "N(CH3)2*": "N to 2 Al"}, "along_the_path": {"before": {"eV_against_the_top_on_the_structures_mesh": -1.07, "parting_C7–N10_Å": 1.51, "bonded": "C to 1 Al; N to 1 Al"}, "top": {"eV_against_the_top_on_the_structures_mesh": 0.0, "parting_C7–N10_Å": 2.38, "bonded": "C to 1 Al; N to 1 Al"}, "after": {"eV_against_the_top_on_the_structures_mesh": -0.4, "parting_C7–N10_Å": 3.28, "bonded": "N to 1 Al"}}, "at_the_top": {"bonds_to_the_slab_Å": {"C5–Al(s)": [2.33], "N10–Al(s)": [1.92]}, "own_bonds_Å": {"C1–C5": 1.51, "C5–C7": 1.38, "N10–C11": 1.46, "N10–C15": 1.45}, "bader_charge_e": -0.97, "bader_charges_e": {"C1": 0.02, "C5": -0.34, "C7": 0.0, "N10": -1.25, "C11": 0.32, "C15": 0.33}, "work_function_eV": {"clean": 3.87, "with_it": 3.37}, "largest_move_of_a_slab_atom_Å": 0.31, "wavenumbers_cm-1": "183i 54 71 78 87 98 163 194 207 227 250 263 297 324 379 413 501 676 808 898 919 948 972 1002 1026 1065 1111 1126 1138 1199 1216 1348 1369 1382 1398 1405 1415 1424 1427 1430 1447 1504 2839 2847 2885 2885 2889 2903 2918 2949 2953 2983 3033 3125", "structure_Å": "C1 0.00 0.00 3.01; H2 0.55 -0.84 2.55; H3 0.03 -0.15 4.10; H4 0.56 0.92 2.79; C5 -1.42 0.07 2.51; H6 -1.88 -0.88 2.17; C7 -2.32 0.97 3.03; H8 -2.05 1.61 3.87; H9 -3.39 0.86 2.83; N10 -2.41 3.18 2.16; C11 -1.32 3.78 2.93; H12 -1.33 4.89 2.86; H13 -0.35 3.43 2.56; H14 -1.40 3.52 4.00; C15 -3.68 3.54 2.78; H16 -4.53 3.07 2.24; H17 -3.86 4.64 2.78; H18 -3.72 3.20 3.83; Al(s) -1.60 0.25 0.20; Al(s) -2.28 3.17 0.25"}}, "run_times": ["a search for a fragment's poses with the learned potential PET-MAD (108 atoms): 617 s on 16 vCPUs (AMD EPYC).", "a search for a step's saddles with the learned potential PET-MAD (108 atoms): 739 s on 16 vCPUs (Intel Xeon).", "rev-vdW-DF2 search for a saddle and its ends in our DFT code, with the learned potential PET-MAD choosing the steps (108 atoms): 573 s on 16 vCPUs (Intel Xeon).", "rev-vdW-DF2 relaxation of a slab in our DFT code (90 atoms): 31 s on 16 vCPUs (AMD EPYC).", "rev-vdW-DF2 single point on a slab in our DFT code, with a search for lower electronic states, 3 runs (90 to 108 atoms): 43 to 650 s each on 16 vCPUs (Intel Xeon).", "r²SCAN+rVV10 single point on a slab in our DFT code, with a search for lower electronic states, 2 runs (90 to 108 atoms): 135 to 219 s each on 16 vCPUs (AMD EPYC, Intel Xeon).", "optB88-vdW single point on a slab in our DFT code, with a search for lower electronic states, 2 runs (90 to 108 atoms): 32 to 61 s each on 16 vCPUs (AMD EPYC, Intel Xeon).", "RPBE single point on a slab in our DFT code, with a search for lower electronic states, 2 runs (90 to 108 atoms): 42 to 92 s each on 16 vCPUs (AMD EPYC, Intel Xeon).", "searches for saddles and their ends with a learned potential, and not DFT (108 atoms): 20 s on one shared H100.", "rev-vdW-DF2 force constants of an adsorbate by finite differences in our DFT code, 3 runs (108 atoms): 1,033 to 1,398 s each on 16 vCPUs (Intel Xeon)."]}